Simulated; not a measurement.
{"title": "The resistivity that dilute Ru adds to CuAl2", "method": "Plane-wave PAW DFT in our DFT code, at 570 eV with a Fermi–Dirac smearing of 0.1 eV. In a small cell of 96 sites, r²SCAN relaxed each defect from one or more shaken starts with no symmetry, and the lowest end was searched for lower electronic and magnetic states in each functional but LAK, which is run without spin, and only where r²SCAN finds no moment. A moment that gains under 0.01 eV is dropped. That form, and up to two within 0.2 eV of it, were then relaxed with their symmetry held in a large cell of 192 sites at the crystal's own lattice, which chose between them. The resistivity is that of a lone defect in the infinite metal, to all orders in the large cell's self-consistent potential (on 3×3×3 k-points), and is averaged over its equivalent sites and orientations. One at.% is one defect for each 100 of the crystal's atoms. PBEsol, RPBE and LAK take the same structure, scaled to their own volume of the crystal. It's the cold, dilute limit, with no phonons, clusters or Kondo effect, and with no spin–orbit coupling unless that is named.", "our tests": "In our r²SCAN tests on about ten symmetric defects in six good metals, a denser mesh or a smearing of 0.04 eV changed the resistivity by at most 2%, and a cell of half the size by at most 4% (or 5% for one very weak scatterer). On 28 impurities' places, about twice as many fresh starts of the same kinds found nothing lower by more than about 0.01 eV, but other kinds of start often did. The functionals' spread is no bound on the error. Where H, B, C, N, O, F, P, S, Cl or Ar stands for a host atom, it was also searched from farther off that site. That found a lower form or pair at about one site in five, as their records say. Other guests had that search only in a few roomy hosts. About 600 of the searched sites also had a wider search in VASP, which led to a still lower form or pair at about 4% of them, so some of the rest probably have one too.", "lab check": "This method passed its lab check on elemental metals. The main method differed from the measured residual resistivities of 67 solutes and vacancies, in 12 elemental metals, by 30% on average, where our limit for passing is 35%. The 6 vacancies were off by a factor of 1.6 on average (5 too high), and the 12 solutes in cobalt by a factor of 1.6 on average (11 too low). The worst was a magnetic solute, too low by a factor of 4.9 in r²SCAN, but within a quarter in three other functionals. The main method differed from 6 less certain values, among them Ru's only two, by a factor of 2.3 on average. We found no measurement for Rh, Ir or a compound.", "host": {"formula": "CuAl2", "structure": "θ phase", "space group": "I4/mcm (140)", "a, b and c in r²SCAN, Å": [6.001, 6.001, 4.8]}, "defects": [{"defect": "Ru on the Cu site", "the added resistivity in the dilute limit, in µΩ·cm per at.%, as a mean over directions": {"r²SCAN": 7.89, "PBEsol": 7.28, "RPBE": 6.97, "LAK": 8.05}, "the methods' range, as % of their mean": 14, "that resistivity along each axis, in r²SCAN": {"a": 7.95, "c": 7.76}, "that resistivity from the small cell, in r²SCAN": {"relaxed": 7.75, "with the host's atoms left on their sites": 7.84}, "the relaxed defect, in r²SCAN": {"nearest atoms' distances from it, Å (and those of their sites in the perfect crystal)": ["2 Cu at 2.51 (2.40)", "8 Al at 2.53 (2.56)"], "largest move of a host atom, Å": 0.11, "swelling of the crystal at a fixed number of sites, Å³, from the stress": 3.9, "Bader charge, e": -4.14, "host atoms' median Bader charges, e": {"Cu": -2.11, "Al": 1.06}}, "search": {"starts": 1}}, {"defect": "Ru on the Al site", "the added resistivity in the dilute limit, in µΩ·cm per at.%, as a mean over directions": {"r²SCAN": 17.3, "PBEsol": 16.1, "RPBE": 15.4, "LAK": 17.8}, "the methods' range, as % of their mean": 14, "that resistivity along each axis, in r²SCAN": {"a": 18.5, "c": 15.0}, "that resistivity from the small cell, in r²SCAN": {"relaxed": 17.2, "with the host's atoms left on their sites": 18.0}, "the relaxed defect, in r²SCAN": {"nearest atoms' distances from it, Å (and those of their sites in the perfect crystal)": ["1 Al at 2.45 (2.39)", "4 Cu at 2.73 (2.67)", "2 Al at 2.78 (3.03)", "4 Al at 2.87 (2.94)", "2 Al at 3.00 (3.07)"], "largest move of a host atom, Å": 0.26, "distance from the site's middle, Å": 0.31, "swelling of the crystal at a fixed number of sites, Å³, from the stress": -5.5, "Bader charge, e": -1.57, "host atoms' median Bader charges, e": {"Cu": -2.1, "Al": 1.06}}, "search": {"starts": 1}, "doubts": ["Some of these results are doubtful; see the notes after them."], "notes_on_the_results": {"doubts": ["In r²SCAN it lies 0.4 eV above two separate defects, Ru on the Cu site and Cu on the Al site, so it's probably only metastable against parting into those."]}}], "where it sits": {"about": "Each place's energy over the lowest one's, in eV, with any host atom that it replaces returned to the crystal. Vibrations are left out, and this doesn't say how much dissolves. The energies depend on the host's chemical potentials, and are given at the two outer bounds, where one of its own point defects costs nothing. A compound that forms a second phase first can stop an eV or more short of either. A functional is left out if those defects lack it, or if in it they would form by themselves. A place that is lowest at both bounds is lowest at any composition, and otherwise these don't settle it.", "at the bound that is rich in Cu": {"on the Cu site": {"r²SCAN": 0.0, "PBEsol": 0.0, "RPBE": 0.0}, "on the Al site": {"r²SCAN": 0.38, "PBEsol": 0.46, "RPBE": 0.56}}, "at the bound that is rich in Al": {"on the Cu site": {"r²SCAN": 0.0, "PBEsol": 0.0, "RPBE": 0.0}, "on the Al site": {"r²SCAN": 1.71, "PBEsol": 1.79, "RPBE": 1.69}}, "halfway between those": {"on the Cu site": {"r²SCAN": 0.0, "PBEsol": 0.0, "RPBE": 0.0}, "on the Al site": {"r²SCAN": 1.05, "PBEsol": 1.12, "RPBE": 1.13}}}, "series": ["The resistivity of Ru in place of an atom in conductors for wiring", "The resistivity of foreign atoms on the Cu site of CuAl2", "The resistivity of foreign atoms on the Al site of CuAl2"], "structures, in r²SCAN": {"crystal": {"primitive vectors, Å": [[0.0, 0.0, -4.8004], [3.0007, -3.0007, -2.4002], [-3.0007, -3.0007, 2.4002]], "atoms, Å": ["Cu 0 0 -1.2001", "Cu 0 0 -3.6003", "Al 0.9557 -2.045 -2.4002", "Al -0.9557 -3.9564 -2.4002", "Al -0.9557 -2.045 0", "Al 0.9557 -3.9564 -4.8004"], "supercell, in primitive vectors": [[4, -2, 2], [2, -2, -2], [0, 2, -2]]}, "Ru on the Cu site": {"place in the crystal, Å": [0.0, 0.0, -1.2], "nearest atoms, from there": ["Ru 0 0 0", "Cu 0 0 -2.507", "Cu 0 0 2.507", "Al 0.937 -2.03 -1.195", "Al -0.937 -2.03 1.195", "Al 0.937 2.03 1.195", "Al 2.03 -0.937 1.195", "Al 2.03 0.937 -1.195", "Al -0.937 2.03 -1.195", "Al -2.03 0.937 1.195", "Al -2.03 -0.937 -1.195", "Cu -3.012 -3.012 0", "Cu 3.012 3.012 0", "Cu -3.012 3.012 0", "Cu 3.012 -3.012 0", "Al -0.961 -3.978 -1.203", "Al -3.978 0.961 -1.203", "Al 3.978 0.961 1.203", "Al 3.978 -0.961 -1.203", "Al 0.961 -3.978 1.203", "Al 0.961 3.978 -1.203", "Al -0.961 3.978 1.203", "Al -3.978 -0.961 1.203"]}, "Ru on the Al site": {"place in the crystal, Å": [0.956, -2.045, -2.4], "nearest atoms, from there": ["Ru -0.219 -0.219 0", "Al 0.975 0.975 2.202", "Al 0.975 0.975 -2.202", "Cu -1.003 2.114 1.19", "Cu -1.003 2.114 -1.19", "Cu 2.114 -1.003 -1.19", "Cu 2.114 -1.003 1.19", "Al -1.949 -1.949 0", "Al -1.874 0.024 2.334", "Al 0.024 -1.874 -2.334", "Al -1.874 0.024 -2.334", "Al 0.024 -1.874 2.334", "Al 1.031 -2.944 0", "Al -2.944 1.031 0", "Al 2.981 1.061 0", "Al 1.061 2.981 0", "Cu -0.95 2.057 -3.592", "Cu 2.057 -0.95 -3.592", "Cu -0.95 2.057 3.592", "Cu 2.057 -0.95 3.592", "Cu -0.972 -3.99 1.201", "Cu -0.972 -3.99 -1.201", "Cu -3.99 -0.972 1.201", "Cu -3.99 -0.972 -1.201", "Al 4.139 -1.924 0", "Al -1.924 4.139 0"]}}, "run_times": ["r²SCAN relaxation of the perfect crystal in our DFT code (6 atoms): 16 s on 8 vCPUs (AMD EPYC).", "r²SCAN relaxations from several starts, without symmetry, in our DFT code, 2 runs (96 atoms): 345 to 496 s each on 16 vCPUs (AMD EPYC).", "r²SCAN search for lower electronic states in our DFT code, 2 runs (96 atoms): 283 to 649 s each on 16 vCPUs (AMD EPYC, Intel Xeon).", "PBEsol stresses of the perfect crystal, for its volume, in our DFT code (6 atoms): 25 s on 8 vCPUs (AMD EPYC).", "PBEsol search for lower electronic states in our DFT code, 2 runs (96 atoms): 132 to 237 s each on 16 vCPUs (AMD EPYC, Intel Xeon).", "RPBE stresses of the perfect crystal, for its volume, in our DFT code (6 atoms): 25 s on 8 vCPUs (AMD EPYC).", "RPBE search for lower electronic states in our DFT code, 2 runs (96 atoms): 150 to 162 s each on 16 vCPUs (AMD EPYC).", "r²SCAN relaxation in our DFT code, 2 runs (192 atoms): 148 to 162 s each on 16 vCPUs (AMD EPYC).", "r²SCAN residual resistivity in our DFT code, 6 runs (96 to 192 atoms): 80 to 315 s each on 16 vCPUs (AMD EPYC).", "PBEsol residual resistivity in our DFT code, 2 runs (192 atoms): 157 to 209 s each on 16 vCPUs (AMD EPYC).", "RPBE residual resistivity in our DFT code, 2 runs (192 atoms): 180 to 276 s each on 16 vCPUs (AMD EPYC).", "LAK stresses of the perfect crystal, for its volume, in our DFT code (6 atoms): 29 s on 8 vCPUs (AMD EPYC).", "LAK residual resistivity in our DFT code, 2 runs (192 atoms): 280 to 292 s each on 16 vCPUs (AMD EPYC).", "r²SCAN single point on the perfect supercell in our DFT code, 2 runs (96 to 192 atoms): 13 to 20 s each on 16 vCPUs (AMD EPYC).", "PBEsol single point on the perfect supercell in our DFT code (192 atoms): 22 s on 16 vCPUs (AMD EPYC).", "RPBE single point on the perfect supercell in our DFT code (192 atoms): 16 s on 16 vCPUs (AMD EPYC).", "r²SCAN stresses of the perfect crystal, for its volume, in our DFT code (6 atoms): 40 s on 8 vCPUs (AMD EPYC)."]}